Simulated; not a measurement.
{"formula": "Cs2MnAuS4", "space_group": "Amm2", "property": "relaxed structure and formation energy", "method": {"name": "r²SCAN+rVV10", "program": "dft"}, "notes": ["A learned potential took the relaxation's first steps, and DFT finished it. No distortion of lower symmetry was looked for, except any that an order of spins or orbitals brings, so the crystal may be unstable against one.", "The values with spin–orbit coupling rest on a further run, with no atom moved and the spins started along c. All the others leave it out.", "The hull is built from a list of measured and predicted phases of these elements, in the same method. Most of those were relaxed by a learned potential and then loosely by DFT, which in a few left the potential's cell as it was.", "In our tests the cohesive energies of 22 transition metals missed by 0.4 eV per atom on average, and a compound carries its elements' errors in proportion.", "A label such as Cs1 counts that element's sites, in the structure's order.", "Our list of phases has no other structure of this formula, so none was compared.", "Its gap is called direct or indirect in the zone of the magnetic cell, which is twice as large as the crystal's primitive cell and folds its bands.", "Without a U, the gap in r²SCAN+rVV10 of a compound with moments on an open d shell can be several times too narrow.", "r²SCAN+rVV10 can choose the wrong magnetic order, or give one to a crystal that really has none."], "values": {"formation_energy_eV_per_atom": -0.884, "energy_above_hull_meV_per_atom": 85, "cohesive_energy_eV_per_atom": 3.53, "band_gap_eV": 1.57, "gap_is_direct": false, "least_direct_gap_eV": 1.63, "density_g_per_cm3": 3.66, "volume_Å3_per_atom": 36.59, "magnetic_order": "antiferromagnetic", "kind_of_order_is_decided_in_this_method": true, "net_moment_μB_per_formula_unit": 0.0, "formation_energy_with_spin_orbit_eV_per_atom": -0.891, "band_gap_with_spin_orbit_eV": 1.58, "dimensions_of_bonding": 3, "is_polar": true, "nearest_neighbours_Å": {"Mn–S": 2.29, "Au–S": 2.36, "Cs–S": 3.44}, "neighbours": {"Cs1": "6 S (2 at 3.44 and 4 at 3.56 Å)", "Cs2": "6 S (2 at 3.54 and 4 at 3.58 Å)", "Mn": "4 S (2 at 2.29 and 2 at 2.30 Å) [MnS₄ square, angles 87 to 95°]", "Au": "4 S at 2.36 Å [AuS₄ square, angles 84 to 98°]", "S1": "1 Mn at 2.30 Å, 1 Au at 2.36 Å (Mn–S–Au 94°) and 3 Cs (1 at 3.54 and 2 at 3.56 Å)", "S2": "1 Mn at 2.29 Å, 1 Au at 2.36 Å (Mn–S–Au 95°) and 3 Cs (1 at 3.44 and 2 at 3.58 Å)"}, "shortest_distances_of_other_pairs_Å": {"Mn–Au": 3.42, "Cs–Au": 3.93, "Cs–Mn": 3.98}, "lowest_mixture_of_other_formulas": [{"formula": "CsAuS2", "space_group": "P4/mbm", "share_of_atoms": 0.5, "formation_energy_eV_per_atom": -0.712, "structure_is_from": "our own calculations"}, {"formula": "Cs2Mn3S4", "space_group": "Ibam", "share_of_atoms": 0.375, "formation_energy_eV_per_atom": -1.342, "structure_is_from": "the Materials Project"}, {"formula": "Cs2S5", "space_group": "P2_12_12_1", "share_of_atoms": 0.073, "formation_energy_eV_per_atom": -0.779, "structure_is_from": "the Materials Project"}, {"formula": "Cs2S3", "space_group": "Cmc2_1", "share_of_atoms": 0.052, "formation_energy_eV_per_atom": -1.021, "structure_is_from": "the Materials Project"}], "energy_above_that_mixture_meV_per_atom": 85}, "structure": {"cell": {"a": 6.832, "b": 5.967, "c": 14.363}, "sites": [["Cs", "2a", 0, 0, 0], ["Cs", "2b", 0.5, 0, 0.358], ["Mn", "2a", 0, 0, 0.6836], ["Au", "2b", 0.5, 0, 0.6797], ["S", "4c", 0.2405, 0, 0.5715], ["S", "4c", 0.2465, 0, 0.7915]], "relaxed_in": "r²SCAN+rVV10", "before_relaxation": {"source": "a calculated one from the Open Quantum Materials Database", "space_group": "Amm2", "cell": {"a": 6.892, "b": 6.007, "c": 14.539}, "sites": [["Cs", "2a", 0, 0, 0], ["Cs", "2b", 0.5, 0, 0.3624], ["Mn", "2a", 0, 0, 0.6845], ["Au", "2b", 0.5, 0, 0.6801], ["S", "4c", 0.2374, 0, 0.5735], ["S", "4c", 0.2447, 0, 0.7909]]}}, "notes_on_the_results": {"notes": ["Through its 4 S, Mn shares edges with 2 Au. Through its 4 S, Au shares edges with 2 Mn. That count leaves out Cs.", "The formation energy is relative to bcc Cs, antiferromagnetic δ-Mn (lower in r²SCAN+rVV10 than its usual form), fcc Au and orthorhombic S₈."], "on_the_method": {"known_error": "On compounds with a large volume per atom in our tests, it missed measured formation enthalpies by 0.06 eV per atom and volumes by 1.7% on average. Its competing phases and elements may have used any of our builds. Put on one zero, their energies agreed within 0.13 meV per atom in nine of ten, but about one magnetic run in fifty ended in another state."}}, "run_times": {"relaxation_and_ground_state": ["The learned potential PET-OMat, first guess at the structure, which DFT may not use (8 atoms): 8 s on 4 vCPUs (AMD EPYC).", "r²SCAN+rVV10 single point, 7 runs (spin-polarised): from 12 s (8 atoms, 48 k-points, light settings) to 39 s (16 atoms, 24 k-points, light settings) on 4 vCPUs (Intel Xeon), summing to 3.1 min.", "r²SCAN+rVV10 single point, 2 runs (16 atoms, spin-polarised, light settings): 11 s (18 k-points) and 13 s (24 k-points) on 16 vCPUs (Intel Xeon).", "r²SCAN+rVV10 relaxation, 3 runs (spin-polarised): from 22 s (8 atoms, 160 k-points, 2 steps) to 52 s (16 atoms, 80 k-points, 3 steps) on 16 vCPUs (Intel Xeon), summing to 97 s.", "r²SCAN+rVV10 single point with band energies, 3 runs (16 atoms, spin-polarised): from 18 s (12 k-points, bands at 11 k-points) to 92 s (80 k-points, bands at 48 k-points) on 16 vCPUs (Intel Xeon), summing to 2.6 min.", "r²SCAN+rVV10+SOC single point with band energies (16 atoms, 12 k-points, bands at 11 k-points): 45 s on 16 vCPUs (Intel Xeon).", "Together these used 98 vCPU-minutes."]}}